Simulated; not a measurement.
{"material": "amorphous Al₀.₆Zr₀.₄O₁.₇ on Si", "family": "amorphous insulators on silicon, germanium and other cubic channels", "design": {"channel": "Si", "host": "Al", "guest": "Zr", "share": 0.4, "nitrogen": 0}, "what": "one periodic stack of amorphous Al₀.₆Zr₀.₄O₁.₇ and Si(001), with two interfaces", "formula": "Al28Zr19O96Si88", "method": "A stack is periodic, with two abrupt interfaces on Si(001), and has no native oxide, interlayer, hydrogen or fixed charge. The insulator has just enough extra anions to take the electrons of the faces' cut bonds. The insulator was melted and quenched between the faces by the learned potential PET-MAD, with every mass set to 25 u, under restraints that keep the channel whole, its back bonds free of anions, the anions apart and the film unpolarised. Then r²SCAN relaxed it for up to about eight steps at one k-point, with the channel's inner planes held, and lined up the two sides by the potentials at their atoms. The insulator's edges are medians over 6 cells of the glass alone, which PET-MAD quenched and r²SCAN relaxed. They are from PBE0 with 1/ε∞ of exact exchange, in one snapshot of PET-MAD's zero-point and 300 K vibrations. The channel's edges are HSE06's at r²SCAN's lattice, with the valence edge raised as spin–orbit coupling raises r²SCAN's. The code is our DFT code, but for the channel's lattice and spin–orbit shift and the glass's ε∞, which are VASP's.", "check_against_measurements": {"summary": "This method failed its check, against internal photoemission from one group on 12 channels and photoemission from seven groups on silicon. Between channels, a change in the insulator's conduction edge over the channel's valence edge was 0.68 eV off (root mean square), where 0.5 was allowed and predicting no change gives 0.70. A change of insulator was 0.69 eV off for electrons, against 0.64, and 0.87 for holes, against 0.92. Without silica, both were about twice as far off as predicting no change. Against internal photoemission, the conduction edges of insulators other than silica lay 0.5 eV too low on silicon, on average, and 0.5 eV too high on germanium. Barriers for holes were 0.7 eV too high on average, and Al₂O₃'s and HfO₂'s on silicon 0.9 to 2.3 eV too high. Nine of the alloy channels weren't compared, SiGe among them. The channel's gap, which the barrier for electrons subtracts, is unchecked, as are the density, the permittivity and the bonds.", "properties": {}}, "caveats": ["The potential feels no long-range field, and it sets where the ions near the interface end up, and so the interface's dipole. Melting eight pairs again in r²SCAN moved their mean barriers by up to 0.7 eV, and the standard errors leave that out.", "A stack has a gap if r²SCAN gives it over 0.3 eV at its one k-point. The others are averaged in, and the mean is unsound if they are the majority.", "By our own rule, a cell is partly crystallised if its cations' strongest Bragg peak is over half a perfect crystal's. Glassy ones have 0.15 to 0.4 of it, and some lie between.", "The hybrid's gaps of these glasses can miss those of real films by about 2 eV either way. Silica's is 9.9 eV against a measured 8.9 (Afanas'ev and Stesmans, 2000)."], "why_null": "On silicon, melts by this potential put the conduction edges of Al₂O₃, AlN and ZrO₂ 0.9 to 1.7 eV below those from internal photoemission, so such melts' barriers are left null where the cations are mostly Al or mostly Zr.", "against_photoemission": "This very pair wasn't compared. In the check's Al₂O₃ on Si, the insulator's conduction edge over the channel's valence edge is 1.37 eV below the median of 4 series of measurements (whose values span 0.6 eV), and the barrier for holes is 1.87 eV above the median of 6 series of measurements (whose values span 1.0 eV). This design may miss by another amount.", "this_stack": {"electron_barrier_ev": null, "hole_barrier_ev": null, "r2scan_gap_at_one_k_point_ev": 0.613}, "mean_of_all_stacks": {"electron_barrier_ev": null, "hole_barrier_ev": null, "percent_with_a_gap": 100.0}, "partly_crystallised": false, "strongest_bragg_peak_of_the_cations": 0.234, "mean_atom_of_the_channel_faces": {"bonds_to_insulator_anions": 2.0, "bonds_to_insulator_cations": 0.0, "bonds_along_the_face": 0.0, "share_with_under_four_bonds": 0.0}, "largest_force_left_ev_angstrom": 0.051, "quench_ps": 13.8, "structure_from_learned_potential": {"lattice_angstrom": [[10.88, 0.0, 0.0], [0.0, 10.88, 0.0], [0.0, 0.0, 31.374]], "sites_fractional": [["Si", 0.0139, 0.0052, 0.4307], ["Si", 0.224, 0.2102, 0.4385], ["Si", 0.034, 0.5161, 0.4428], ["Si", 0.2464, 0.7219, 0.4303], ["Si", 0.5276, 0.0294, 0.4229], ["Si", 0.7247, 0.2362, 0.4316], ["Si", 0.5082, 0.5321, 0.431], ["Si", 0.7129, 0.7461, 0.4401], ["Si", 0.1266, 0.3697, 0.3956], ["Si", 0.3702, 0.1311, 0.3886], ["Si", 0.131, 0.8695, 0.3904], ["Si", 0.3763, 0.6245, 0.3826], ["Si", 0.6211, 0.3833, 0.3911], ["Si", 0.8759, 0.128, 0.3909], ["Si", 0.6346, 0.8788, 0.3861], ["Si", 0.8771, 0.6297, 0.4014], ["Si", 0.0011, 0.2539, 0.3483], ["Si", 0.2518, 0.9979, 0.3465], ["Si", 0.9964, 0.7468, 0.3498], ["Si", 0.2458, 0.4919, 0.3468], ["Si", 0.4987, 0.2564, 0.3468], ["Si", 0.758, 0.0045, 0.3452], ["Si", 0.5033, 0.7555, 0.3446], ["Si", 0.7564, 0.5057, 0.3505], ["Si", 0.125, 0.125, 0.3034], ["Si", 0.375, 0.375, 0.3034], ["Si", 0.125, 0.625, 0.3034], ["Si", 0.375, 0.875, 0.3034], ["Si", 0.625, 0.125, 0.3034], ["Si", 0.875, 0.375, 0.3034], ["Si", 0.625, 0.625, 0.3034], ["Si", 0.875, 0.875, 0.3034], ["Si", 0.0, 0.0, 0.2601], ["Si", 0.25, 0.25, 0.2601], ["Si", 0.0, 0.5, 0.2601], ["Si", 0.25, 0.75, 0.2601], ["Si", 0.5, 0.0, 0.2601], ["Si", 0.75, 0.25, 0.2601], ["Si", 0.5, 0.5, 0.2601], ["Si", 0.75, 0.75, 0.2601], ["Si", 0.125, 0.375, 0.2167], ["Si", 0.375, 0.125, 0.2167], ["Si", 0.125, 0.875, 0.2167], ["Si", 0.375, 0.625, 0.2167], ["Si", 0.625, 0.375, 0.2167], ["Si", 0.875, 0.125, 0.2167], ["Si", 0.625, 0.875, 0.2167], ["Si", 0.875, 0.625, 0.2167], ["Si", 0.0, 0.25, 0.1734], ["Si", 0.25, 0.0, 0.1734], ["Si", 0.0, 0.75, 0.1734], ["Si", 0.25, 0.5, 0.1734], ["Si", 0.5, 0.25, 0.1734], ["Si", 0.75, 0.0, 0.1734], ["Si", 0.5, 0.75, 0.1734], ["Si", 0.75, 0.5, 0.1734], ["Si", 0.125, 0.125, 0.13], ["Si", 0.375, 0.375, 0.13], ["Si", 0.125, 0.625, 0.13], ["Si", 0.375, 0.875, 0.13], ["Si", 0.625, 0.125, 0.13], ["Si", 0.875, 0.375, 0.13], ["Si", 0.625, 0.625, 0.13], ["Si", 0.875, 0.875, 0.13], ["Si", 0.0014, 0.0003, 0.0843], ["Si", 0.253, 0.2475, 0.0858], ["Si", 0.0049, 0.4951, 0.088], ["Si", 0.25, 0.7514, 0.0856], ["Si", 0.5071, 0.9957, 0.0874], ["Si", 0.746, 0.2561, 0.0849], ["Si", 0.5027, 0.4977, 0.084], ["Si", 0.7529, 0.7491, 0.086], ["Si", 0.1341, 0.3791, 0.0429], ["Si", 0.3811, 0.1176, 0.0448], ["Si", 0.1238, 0.8716, 0.0392], ["Si", 0.3844, 0.6324, 0.0424], ["Si", 0.6205, 0.374, 0.0353], ["Si", 0.8815, 0.1383, 0.0433], ["Si", 0.6386, 0.8813, 0.042], ["Si", 0.8797, 0.6181, 0.0458], ["Si", 0.9888, 0.2818, 0.9986], ["Si", 0.2806, 0.9736, 0.0006], ["Si", 0.02, 0.7141, 0.9995], ["Si", 0.2431, 0.5235, 0.0003], ["Si", 0.5131, 0.2123, 0.9943], ["Si", 0.7458, 0.0316, 0.9994], ["Si", 0.497, 0.7753, 0.9989], ["Si", 0.7774, 0.4862, 0.9973], ["O", 0.4167, 0.3358, 0.6417], ["Al", 0.5027, 0.0855, 0.7691], ["O", 0.0466, 0.6525, 0.8857], ["O", 0.2488, 0.6857, 0.7557], ["Al", 0.7166, 0.4257, 0.7828], ["O", 0.8251, 0.9987, 0.9578], ["Al", 0.6405, 0.6415, 0.9201], ["O", 0.242, 0.5115, 0.6827], ["O", 0.0789, 0.5823, 0.8104], ["Zr", 0.4815, 0.8391, 0.509], ["O", 0.8835, 0.3841, 0.9854], ["Al", 0.8264, 0.3511, 0.8732], ["O", 0.8546, 0.3249, 0.5645], ["O", 0.9319, 0.739, 0.5471], ["O", 0.3341, 0.7488, 0.4717], ["O", 0.5742, 0.3328, 0.5575], ["Al", 0.1842, 0.8711, 0.5478], ["O", 0.4533, 0.6825, 0.5406], ["O", 0.8293, 0.313, 0.7708], ["Al", 0.4489, 0.4783, 0.7635], ["O", 0.5829, 0.1314, 0.8184], ["Al", 0.9643, 0.2439, 0.7912], ["O", 0.9395, 0.7332, 0.9572], ["Zr", 0.6305, 0.7207, 0.7801], ["O", 0.4228, 0.4948, 0.4708], ["Al", 0.0978, 0.7324, 0.8409], ["Al", 0.3958, 0.4851, 0.6678], ["Al", 0.6588, 0.994, 0.5969], ["O", 0.0535, 0.2371, 0.9544], ["Zr", 0.3253, 0.8456, 0.7523], ["O", 0.6485, 0.0564, 0.7395], ["O", 0.386, 0.8715, 0.9876], ["Zr", 0.0619, 0.2192, 0.8921], ["Zr", 0.0316, 0.9553, 0.7872], ["O", 0.3261, 0.0788, 0.6445], ["Al", 0.1595, 0.8194, 0.6451], ["O", 0.9817, 0.8466, 0.7436], ["O", 0.4961, 0.7927, 0.7329], ["O", 0.6033, 0.6427, 0.4471], ["O", 0.4947, 0.5172, 0.7112], ["O", 0.2497, 0.0382, 0.9558], ["Al", 0.8107, 0.8304, 0.8531], ["Zr", 0.0899, 0.4853, 0.6431], ["O", 0.4335, 0.3313, 0.8617], ["O", 0.9523, 0.1138, 0.6135], ["O", 0.0534, 0.9664, 0.5454], ["O", 0.9365, 0.3961, 0.6641], ["O", 0.7716, 0.7091, 0.8887], ["Zr", 0.7148, 0.2361, 0.5353], ["O", 0.1144, 0.1574, 0.8051], ["O", 0.7972, 0.915, 0.5925], ["Zr", 0.1432, 0.5461, 0.7495], ["Zr", 0.8314, 0.2647, 0.6299], ["Al", 0.0511, 0.6583, 0.5698], ["O", 0.1531, 0.6128, 0.4514], ["O", 0.7157, 0.8626, 0.8078], ["O", 0.0152, 0.6027, 0.7068], ["O", 0.2347, 0.8902, 0.602], ["O", 0.552, 0.973, 0.5548], ["Zr", 0.8982, 0.7481, 0.6954], ["Al", 0.9919, 0.3902, 0.5392], ["O", 0.7489, 0.5554, 0.9511], ["Al", 0.288, 0.2364, 0.6346], ["O", 0.3169, 0.1824, 0.5755], ["Zr", 0.6694, 0.5449, 0.6725], ["O", 0.913, 0.0925, 0.7673], ["O", 0.6297, 0.1201, 0.9845], ["O", 0.7336, 0.5841, 0.7931], ["O", 0.9914, 0.0545, 0.8796], ["Al", 0.541, 0.39, 0.6076], ["O", 0.326, 0.9332, 0.5316], ["O", 0.1763, 0.711, 0.539], ["O", 0.434, 0.0191, 0.7199], ["O", 0.8455, 0.0867, 0.5307], ["O", 0.6237, 0.1287, 0.4455], ["O", 0.6988, 0.1514, 0.6018], ["O", 0.7459, 0.9665, 0.8781], ["Zr", 0.2194, 0.2494, 0.7575], ["O", 0.9658, 0.322, 0.8411], ["O", 0.1607, 0.3984, 0.8806], ["O", 0.0025, 0.8654, 0.6536], ["O", 0.0245, 0.5014, 0.5783], ["O", 0.7157, 0.761, 0.7195], ["O", 0.2807, 0.2439, 0.4839], ["O", 0.5523, 0.9484, 0.637], ["Al", 0.8834, 0.3595, 0.7181], ["O", 0.5323, 0.7824, 0.8485], ["Al", 0.2838, 0.0381, 0.6967], ["O", 0.9615, 0.8286, 0.8321], ["O", 0.4197, 0.0208, 0.8809], ["O", 0.7544, 0.465, 0.7213], ["Al", 0.9914, 0.1135, 0.5564], ["O", 0.9452, 0.9223, 0.4664], ["O", 0.2088, 0.0055, 0.7534], ["O", 0.4342, 0.9521, 0.7989], ["O", 0.4403, 0.221, 0.9485], ["O", 0.7992, 0.9699, 0.6818], ["O", 0.0772, 0.2476, 0.5413], ["O", 0.9974, 0.4596, 0.489], ["Al", 0.9002, 0.6343, 0.9157], ["O", 0.2375, 0.2003, 0.6987], ["Zr", 0.2848, 0.0484, 0.8303], ["O", 0.7608, 0.2946, 0.4777], ["O", 0.3667, 0.174, 0.7876], ["Zr", 0.5744, 0.9607, 0.8509], ["O", 0.6851, 0.3877, 0.6366], ["O", 0.3102, 0.4687, 0.9584], ["O", 0.1326, 0.6189, 0.9866], ["O", 0.9034, 0.4836, 0.891], ["Zr", 0.5988, 0.916, 0.6979], ["O", 0.2931, 0.4217, 0.7636], ["O", 0.2509, 0.8722, 0.6887], ["Al", 0.2437, 0.2784, 0.5363], ["O", 0.7105, 0.8167, 0.488], ["O", 0.1151, 0.107, 0.4478], ["O", 0.239, 0.1565, 0.8813], ["O", 0.3017, 0.6074, 0.8629], ["O", 0.527, 0.5606, 0.8912], ["O", 0.7003, 0.3665, 0.8404], ["O", 0.5578, 0.3671, 0.7789], ["Al", 0.8949, 0.9703, 0.6334], ["Al", 0.4524, 0.6449, 0.8509], ["Al", 0.8489, 0.0615, 0.9079], ["Zr", 0.3385, 0.4517, 0.8958], ["Zr", 0.3825, 0.0097, 0.5885], ["O", 0.1163, 0.6737, 0.6233], ["O", 0.2635, 0.436, 0.5438], ["O", 0.8317, 0.2143, 0.6937], ["Zr", 0.3208, 0.5856, 0.5148], ["O", 0.8387, 0.2221, 0.9044], ["O", 0.5085, 0.5421, 0.6301], ["O", 0.1636, 0.3319, 0.6256], ["O", 0.5625, 0.7361, 0.955], ["O", 0.4727, 0.9489, 0.4607], ["O", 0.4767, 0.6069, 0.7961], ["O", 0.8014, 0.6514, 0.6516], ["Al", 0.0466, 0.4986, 0.8612], ["Al", 0.8031, 0.0856, 0.7252], ["Al", 0.5578, 0.2919, 0.8308], ["O", 0.1925, 0.8686, 0.8216], ["Zr", 0.8655, 0.8877, 0.523], ["Al", 0.3481, 0.1143, 0.9218], ["O", 0.0465, 0.3453, 0.7491]]}, "structure_after_r2scan": {"lattice_angstrom": [[10.88, 0.0, 0.0], [0.0, 10.88, 0.0], [0.0, 0.0, 31.374]], "sites_fractional": [["Si", 0.0098, 0.0051, 0.4316], ["Si", 0.2188, 0.2098, 0.4384], ["Si", 0.0275, 0.5139, 0.4431], ["Si", 0.2378, 0.7205, 0.4298], ["Si", 0.5262, 0.0289, 0.4248], ["Si", 0.7222, 0.2367, 0.4323], ["Si", 0.5018, 0.5306, 0.4315], ["Si", 0.7072, 0.7414, 0.4398], ["Si", 0.1224, 0.3689, 0.3961], ["Si", 0.3679, 0.1294, 0.3902], ["Si", 0.1251, 0.8697, 0.3907], ["Si", 0.372, 0.6244, 0.3832], ["Si", 0.6174, 0.3824, 0.392], ["Si", 0.872, 0.1271, 0.3918], ["Si", 0.6301, 0.8777, 0.3871], ["Si", 0.8732, 0.628, 0.4018], ["Si", 0.9989, 0.2516, 0.3483], ["Si", 0.2505, 0.9966, 0.347], ["Si", 0.9939, 0.745, 0.3495], ["Si", 0.2436, 0.4905, 0.3467], ["Si", 0.4965, 0.2539, 0.3472], ["Si", 0.7552, 0.0022, 0.3456], ["Si", 0.5009, 0.754, 0.3447], ["Si", 0.7536, 0.5037, 0.3504], ["Si", 0.125, 0.125, 0.3034], ["Si", 0.375, 0.375, 0.3034], ["Si", 0.125, 0.625, 0.3034], ["Si", 0.375, 0.875, 0.3034], ["Si", 0.625, 0.125, 0.3034], ["Si", 0.875, 0.375, 0.3034], ["Si", 0.625, 0.625, 0.3034], ["Si", 0.875, 0.875, 0.3034], ["Si", 0.0, 0.0, 0.2601], ["Si", 0.25, 0.25, 0.2601], ["Si", 0.0, 0.5, 0.2601], ["Si", 0.25, 0.75, 0.2601], ["Si", 0.5, 0.0, 0.2601], ["Si", 0.75, 0.25, 0.2601], ["Si", 0.5, 0.5, 0.2601], ["Si", 0.75, 0.75, 0.2601], ["Si", 0.125, 0.375, 0.2167], ["Si", 0.375, 0.125, 0.2167], ["Si", 0.125, 0.875, 0.2167], ["Si", 0.375, 0.625, 0.2167], ["Si", 0.625, 0.375, 0.2167], ["Si", 0.875, 0.125, 0.2167], ["Si", 0.625, 0.875, 0.2167], ["Si", 0.875, 0.625, 0.2167], ["Si", 0.0, 0.25, 0.1734], ["Si", 0.25, 0.0, 0.1734], ["Si", 0.0, 0.75, 0.1734], ["Si", 0.25, 0.5, 0.1734], ["Si", 0.5, 0.25, 0.1734], ["Si", 0.75, 0.0, 0.1734], ["Si", 0.5, 0.75, 0.1734], ["Si", 0.75, 0.5, 0.1734], ["Si", 0.125, 0.125, 0.13], ["Si", 0.375, 0.375, 0.13], ["Si", 0.125, 0.625, 0.13], ["Si", 0.375, 0.875, 0.13], ["Si", 0.625, 0.125, 0.13], ["Si", 0.875, 0.375, 0.13], ["Si", 0.625, 0.625, 0.13], ["Si", 0.875, 0.875, 0.13], ["Si", 0.0005, 0.0003, 0.0847], ["Si", 0.2519, 0.2479, 0.0861], ["Si", 0.0031, 0.4953, 0.088], ["Si", 0.2485, 0.7512, 0.0856], ["Si", 0.506, 0.9959, 0.0877], ["Si", 0.7452, 0.2554, 0.0852], ["Si", 0.5009, 0.4978, 0.0843], ["Si", 0.7518, 0.7489, 0.0866], ["Si", 0.1299, 0.3759, 0.0427], ["Si", 0.3767, 0.116, 0.0454], ["Si", 0.118, 0.8692, 0.0392], ["Si", 0.381, 0.6302, 0.0423], ["Si", 0.6153, 0.3703, 0.0359], ["Si", 0.8783, 0.1358, 0.0435], ["Si", 0.6357, 0.8786, 0.0424], ["Si", 0.8741, 0.6161, 0.0459], ["Si", 0.9808, 0.2812, 0.9994], ["Si", 0.2751, 0.9722, 0.0022], ["Si", 0.0136, 0.7106, 0.9999], ["Si", 0.2365, 0.5223, 0.0016], ["Si", 0.5102, 0.2069, 0.9956], ["Si", 0.742, 0.0279, 0.0007], ["Si", 0.4913, 0.7759, 0.0002], ["Si", 0.7693, 0.4832, 0.9986], ["O", 0.3984, 0.3349, 0.6422], ["Al", 0.488, 0.0852, 0.7702], ["O", 0.0313, 0.6394, 0.8865], ["O", 0.2282, 0.6856, 0.7581], ["Al", 0.6991, 0.4196, 0.7836], ["O", 0.8202, 0.9922, 0.9588], ["Al", 0.6251, 0.6387, 0.9211], ["O", 0.2243, 0.5099, 0.6836], ["O", 0.0666, 0.5698, 0.8113], ["Zr", 0.4613, 0.8347, 0.5099], ["O", 0.878, 0.3849, 0.985], ["Al", 0.8083, 0.3438, 0.8748], ["O", 0.8394, 0.3196, 0.5658], ["O", 0.9195, 0.7373, 0.5491], ["O", 0.3237, 0.7502, 0.472], ["O", 0.5626, 0.3277, 0.5592], ["Al", 0.1674, 0.8675, 0.5493], ["O", 0.4348, 0.6765, 0.5414], ["O", 0.8134, 0.3079, 0.7727], ["Al", 0.4299, 0.4751, 0.7648], ["O", 0.5685, 0.1324, 0.8201], ["Al", 0.9494, 0.2384, 0.7926], ["O", 0.9315, 0.7268, 0.9575], ["Zr", 0.6142, 0.7171, 0.7823], ["O", 0.4148, 0.4932, 0.4715], ["Al", 0.1162, 0.7116, 0.8458], ["Al", 0.3783, 0.4832, 0.6686], ["Al", 0.6424, 0.9872, 0.5988], ["O", 0.0416, 0.2336, 0.9542], ["Zr", 0.3074, 0.8444, 0.7544], ["O", 0.6347, 0.0513, 0.7421], ["O", 0.3816, 0.8728, 0.9881], ["Zr", 0.053, 0.2151, 0.8927], ["Zr", 0.0162, 0.9457, 0.792], ["O", 0.3112, 0.0766, 0.6451], ["Al", 0.1446, 0.8155, 0.6464], ["O", 0.965, 0.8415, 0.7468], ["O", 0.4789, 0.7916, 0.7361], ["O", 0.5968, 0.6399, 0.449], ["O", 0.4757, 0.5137, 0.7127], ["O", 0.2408, 0.0365, 0.9572], ["Al", 0.8034, 0.8222, 0.8543], ["Zr", 0.0698, 0.4811, 0.6443], ["O", 0.4154, 0.3392, 0.8636], ["O", 0.9351, 0.1105, 0.6154], ["O", 0.039, 0.9656, 0.5492], ["O", 0.9166, 0.3919, 0.6656], ["O", 0.757, 0.7023, 0.8894], ["Zr", 0.7003, 0.2315, 0.5343], ["O", 0.1015, 0.1553, 0.8078], ["O", 0.7815, 0.9099, 0.5947], ["Zr", 0.1268, 0.5426, 0.7502], ["Zr", 0.8113, 0.2597, 0.6307], ["Al", 0.0376, 0.6532, 0.5706], ["O", 0.1488, 0.6096, 0.4531], ["O", 0.7098, 0.8551, 0.8087], ["O", 0.9976, 0.5997, 0.708], ["O", 0.2201, 0.8864, 0.6036], ["O", 0.5338, 0.9664, 0.5575], ["Zr", 0.8818, 0.7474, 0.6976], ["Al", 0.9755, 0.3873, 0.5396], ["O", 0.7332, 0.5513, 0.9523], ["Al", 0.2711, 0.2336, 0.6345], ["O", 0.2987, 0.1819, 0.5764], ["Zr", 0.6527, 0.5414, 0.6741], ["O", 0.8998, 0.0865, 0.77], ["O", 0.6262, 0.1151, 0.9846], ["O", 0.7139, 0.5779, 0.7946], ["O", 0.9797, 0.0526, 0.8789], ["Al", 0.5248, 0.3881, 0.6085], ["O", 0.308, 0.9318, 0.5327], ["O", 0.1624, 0.7081, 0.5402], ["O", 0.4199, 0.0183, 0.7212], ["O", 0.8294, 0.0835, 0.5327], ["O", 0.6221, 0.1291, 0.4478], ["O", 0.6816, 0.1449, 0.604], ["O", 0.7371, 0.9599, 0.8787], ["Zr", 0.2028, 0.2434, 0.7586], ["O", 0.9505, 0.3192, 0.8423], ["O", 0.1462, 0.3986, 0.8809], ["O", 0.9881, 0.8622, 0.6556], ["O", 0.007, 0.4972, 0.5797], ["O", 0.6981, 0.7556, 0.7213], ["O", 0.2727, 0.2439, 0.4846], ["O", 0.5384, 0.9422, 0.6399], ["Al", 0.8648, 0.3525, 0.7192], ["O", 0.5202, 0.7834, 0.846], ["Al", 0.2708, 0.0356, 0.6975], ["O", 0.9575, 0.8197, 0.8357], ["O", 0.4119, 0.0178, 0.8822], ["O", 0.7344, 0.4571, 0.7231], ["Al", 0.9754, 0.1121, 0.5582], ["O", 0.945, 0.9245, 0.4692], ["O", 0.1957, 0.0046, 0.7556], ["O", 0.4229, 0.9538, 0.8001], ["O", 0.4369, 0.2157, 0.9496], ["O", 0.7865, 0.9631, 0.6845], ["O", 0.0617, 0.2453, 0.5423], ["O", 0.99, 0.4593, 0.4901], ["Al", 0.8859, 0.6274, 0.9171], ["O", 0.2237, 0.1959, 0.7], ["Zr", 0.2742, 0.0456, 0.8321], ["O", 0.7568, 0.2961, 0.4792], ["O", 0.3529, 0.1742, 0.7895], ["Zr", 0.5666, 0.9612, 0.8513], ["O", 0.6667, 0.3829, 0.6385], ["O", 0.2998, 0.4657, 0.958], ["O", 0.1281, 0.618, 0.9863], ["O", 0.8831, 0.4765, 0.8922], ["Zr", 0.5831, 0.9119, 0.7002], ["O", 0.2758, 0.4171, 0.7645], ["O", 0.2353, 0.8698, 0.6904], ["Al", 0.2281, 0.2769, 0.5361], ["O", 0.7113, 0.811, 0.4875], ["O", 0.1111, 0.1061, 0.4491], ["O", 0.2306, 0.1534, 0.8831], ["O", 0.2709, 0.6351, 0.8617], ["O", 0.4966, 0.5718, 0.8924], ["O", 0.6823, 0.3627, 0.842], ["O", 0.5393, 0.3637, 0.7802], ["Al", 0.8798, 0.9659, 0.6347], ["Al", 0.428, 0.6559, 0.8508], ["Al", 0.8389, 0.0556, 0.909], ["Zr", 0.3186, 0.4602, 0.8963], ["Zr", 0.3658, 0.0086, 0.5887], ["O", 0.1001, 0.67, 0.6246], ["O", 0.2482, 0.4341, 0.545], ["O", 0.8138, 0.2077, 0.6952], ["Zr", 0.3055, 0.5803, 0.5134], ["O", 0.8205, 0.2144, 0.905], ["O", 0.4934, 0.5396, 0.6318], ["O", 0.1435, 0.3267, 0.6284], ["O", 0.5531, 0.7379, 0.9553], ["O", 0.4743, 0.9523, 0.4645], ["O", 0.4554, 0.6027, 0.798], ["O", 0.7867, 0.6457, 0.6544], ["Al", 0.0226, 0.4885, 0.8608], ["Al", 0.79, 0.0792, 0.7275], ["Al", 0.5381, 0.292, 0.8326], ["O", 0.1867, 0.8659, 0.8231], ["Zr", 0.8551, 0.8848, 0.5231], ["Al", 0.3409, 0.1113, 0.9238], ["O", 0.0292, 0.3378, 0.7497]]}, "definitions": "The barrier for holes is the channel's valence edge less the insulator's, and that for electrons is the insulator's conduction edge less the channel's. By our own rule, the glass's valence edge passes over one filled level for every 20 anions, which in oxides usually puts it 0.2 to 0.7 eV under the highest, and with nitrogen can put it further. Its conduction edge passes over up to as many empty levels that are spread over fewer than ten atoms.", "run_times": ["r²SCAN and HSE06 on the channel's crystal in our DFT code (8 atoms): 26 s on 16 vCPUs (Intel Xeon).", "melt, quench and vibrations of the glass with PET-MAD, 6 runs (108 atoms): 985 to 3,198 s each on 4 vCPUs (AMD EPYC, Intel Xeon).", "r²SCAN relaxation of the glass in our DFT code, 6 runs (108 atoms): 69 to 282 s each on 16 vCPUs (AMD EPYC, Intel Xeon).", "levels of the glass in our DFT code, once with HSE06 and twice with dielectric-dependent PBE0, 6 runs (108 atoms): 236 to 320 s each on 16 vCPUs (AMD EPYC).", "melt and quench of the insulator on the channel with PET-MAD, 10 runs (231 atoms): 804 to 1,503 s each on 16 vCPUs (AMD EPYC, Intel Xeon).", "r²SCAN relaxation of the stack in our DFT code, 10 runs (231 atoms): 102 to 413 s each on 16 vCPUs (AMD EPYC, Intel Xeon)."]}